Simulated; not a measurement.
{"formula": "TeSe2", "space_group": "P1", "property": "effective masses", "method": {"name": "r²SCAN+rVV10 without spin–orbit coupling or phonons, as the bare bands' conductivity masses, averaged over each edge's carriers at 300 K", "program": "The DFT code and BoltzTraP2 26.3.1", "known_error": "In our tests against HSE06 with spin–orbit coupling, r²SCAN's mean masses were 8% off for the electrons of 12 semiconductors and 13% off for the holes of nine, which were mostly too light."}, "notes": ["A carrier's mass is the harmonic mean over directions.", "The distance to the next band is the least at one k-point, among the states within 0.1 eV of the edge.", "Spin–orbit coupling on its heavy atoms can change the masses markedly.", "Coordinates of k are in the reciprocal axes of the conventional cell.", "The remaining notes are on the crystal's structure and ground state.", "Without spin–orbit coupling, a narrow gap in r²SCAN+rVV10 of a compound of Sb, Te, Hg or Tl can be too wide as well as too narrow."], "structure": {"cell": {"a": 4.347, "b": 5.297, "c": 7.586, "alpha": 90.43, "beta": 90.72, "gamma": 90.34}, "sites": [["Te", "1a", 0, 0, 0], ["Te", "1a", 0.4134, 0.6482, 0.1375], ["Se", "1a", 0.3912, 0.3296, 0.8771], ["Se", "1a", 0.5907, 0.9794, 0.5094], ["Se", "1a", 0.9226, 0.6515, 0.6199], ["Se", "1a", 0.9254, 0.3112, 0.4011]], "relaxed_in": "r²SCAN+rVV10", "starting_structure": "a calculated one from the Alexandria database"}, "values": {"electron_mass_mₑ": 0.21, "electron_masses_by_direction_mₑ": {"at 21° from the normal to the ac plane": 0.15, "at 16° from [01−1]": 0.21, "at 8° from the normal to the bc plane": 0.33}, "electron_density_of_states_mass_mₑ": 0.31, "effective_density_of_conduction_states_at_300_K_per_cm3": 4.4e+18, "conduction_bottom_at": "near k = (0.32, −0.5, 0)", "distance_to_the_next_conduction_band_eV": 0.66, "hole_mass_mₑ": 0.3, "hole_masses_by_direction_mₑ": {"at 19° from [011]": 0.14, "at 12° from [1−11]": 0.57, "at 13° from a": 0.94}, "hole_density_of_states_mass_mₑ": 1.6, "effective_density_of_valence_states_at_300_K_per_cm3": 5e+19, "valence_top_at": "near k = (0.14, −0.5, 0)", "distance_to_the_next_valence_band_eV": 0.02}, "ground_state": {"method": "r²SCAN+rVV10", "program": "dft", "energy_above_hull_meV_per_atom": 21, "magnetic_order": "none"}, "notes_on_the_results": {"notes": ["The remaining notes are on the crystal's structure and ground state.", "The crystal lies 21 meV per atom above another structure of this formula, one from the Materials Project in space group C2."]}, "run_times": {"this_property": ["r²SCAN+rVV10 single point with band energies, 5 runs (6 atoms, 120 k-points): from 12 s (bands at 141 k-points) to 15 s (bands at 320 k-points) on 16 vCPUs (AMD EPYC), summing to 65 s.", "r²SCAN+rVV10 single point with band energies (6 atoms, 120 k-points, bands at 2 k-points): 18 s on 4 vCPUs (AMD EPYC).", "BoltzTraP2, band interpolation and Boltzmann transport (6 atoms, 4 bands, 647 irreducible k-points): 8 s on 4 vCPUs (AMD EPYC).", "Together these used 19 vCPU-minutes."]}}